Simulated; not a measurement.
{"formula": "C12H6F4", "space_group": "P-1", "property": "relaxed structure and formation energy", "method": {"name": "r²SCAN+rVV10", "program": "dft", "known_error": "On molecular and organic crystals with hydrogen in our tests, none with a Hubbard U, it put 14 formation energies 0.1 eV per atom below their measured enthalpies, and made volumes 5% too small, on average. Its competing phases and elements may have used any of our builds. Put on one zero, their energies agreed within 0.13 meV per atom in nine of ten, but about one magnetic run in fifty ended in another state."}, "notes": ["The hull is built from a list of measured and predicted phases of these elements, in the same method. Most of those were relaxed by a learned potential and then loosely by DFT, which in a few left the potential's cell as it was.", "The formation energy leaves out zero-point energy, which matters with so much hydrogen.", "The cohesive energy is relative to free atoms, and not to free molecules.", "An organic compound can lie far above the hull and still keep, since its bonds change only over high barriers.", "A label such as C1 counts that element's sites, in the structure's order.", "The formation energy is relative to graphite, H₂ molecules and F₂ molecules.", "Our list of phases has no other structure of this formula, so none was compared.", "In a crystal of molecules, the gap in r²SCAN+rVV10 was typically 35 to 45% narrower than by G₀W₀ in our tests."], "values": {"formation_energy_eV_per_atom": -0.199, "energy_above_hull_meV_per_atom": 440, "cohesive_energy_eV_per_atom": 5.2, "band_gap_eV": 2.87, "gap_is_direct": false, "least_direct_gap_eV": 2.89, "density_g_per_cm3": 1.67, "volume_Å3_per_atom": 10.23, "magnetic_order": "none", "dimensions_of_bonding": 0, "is_polar": false, "nearest_neighbours_Å": {"C–H": 1.09, "C–C": 1.21, "C–F": 1.33}, "neighbours": {"C1 and C3": "2 C (1 at 1.21 and 1 at 1.41 to 1.44 Å) (179° apart)", "C2": "3 C (2 at 1.40 and 1 at 1.41 Å)", "C4 and C5": "1 F at 1.33 to 1.34 Å and 2 C at 1.38 to 1.40 Å", "C6": "3 H at 1.09 Å and 1 C at 1.44 Å", "H1, H2 and H3": "1 C at 1.09 Å", "F1 and F2": "1 C at 1.33 to 1.34 Å"}, "lowest_mixture_of_other_formulas": [{"formula": "C", "share_of_atoms": 0.523}, {"formula": "HF", "space_group": "Cmc2_1", "share_of_atoms": 0.364, "formation_energy_eV_per_atom": -1.678, "structure_is_from": "our own calculations"}, {"formula": "CH4", "space_group": "I-43m", "share_of_atoms": 0.114, "formation_energy_eV_per_atom": -0.258, "structure_is_from": "the Materials Project"}], "energy_above_that_mixture_meV_per_atom": 440}, "measured": ["Measured at 150 K: a = 5.093 Å, b = 7.305 Å, c = 7.607 Å, α = 108.80°, β = 98.66° and γ = 108.82° (Journal of the American Chemical Society, 2010; COD 4102744). The relaxed volume is 7.4% smaller. In the measured cell, the relaxed fractional coordinates put every atom but H within 0.08 Å of its measured place, and every H within 0.65 Å. A measured place of H is often rough, above all where it was found with X-rays, which hardly see H and put it too near the atom that it is bonded to.", "Measured: volume 11.05 Å³/atom (150 K, diffraction)."], "structure": {"cell": {"a": 5.028, "b": 6.92, "c": 7.423, "alpha": 107.97, "beta": 99.44, "gamma": 107.31}, "sites": [["C", "2i", 0.0719, 0.3208, 0.1528], ["C", "2i", 0.2113, 0.8387, 0.9235], ["C", "2i", 0.3158, 0.457, 0.2205], ["C", "2i", 0.3486, 0.9448, 0.1264], ["C", "2i", 0.3728, 0.9009, 0.8001], ["C", "2i", 0.3907, 0.384, 0.6998], ["H", "2i", 0.2954, 0.3634, 0.818], ["H", "2i", 0.2534, 0.435, 0.6091], ["H", "2i", 0.3844, 0.2252, 0.6057], ["F", "2i", 0.2048, 0.9007, 0.2538], ["F", "2i", 0.2566, 0.8056, 0.6046]], "relaxed_in": "r²SCAN+rVV10", "before_relaxation": {"source": "a measured one from the Crystallography Open Database", "space_group": "P-1", "cell": {"a": 5.093, "b": 7.305, "c": 7.607, "alpha": 108.8, "beta": 98.66, "gamma": 108.82}, "sites": [["C", "2i", 0.0746, 0.3179, 0.15], ["C", "2i", 0.2124, 0.8422, 0.9254], ["C", "2i", 0.3136, 0.4524, 0.2167], ["C", "2i", 0.3483, 0.9489, 0.1238], ["C", "2i", 0.3726, 0.8986, 0.8044], ["C", "2i", 0.3931, 0.3851, 0.7022], ["H", "2i", 0.2757, 0.4229, 0.7812], ["H", "2i", 0.3155, 0.3721, 0.5751], ["H", "2i", 0.3971, 0.2545, 0.6974], ["F", "2i", 0.2052, 0.906, 0.2492], ["F", "2i", 0.2559, 0.801, 0.6117]]}}, "notes_on_the_results": {"notes": ["DFT reaches this structure both by itself and after a learned potential has taken the relaxation's first steps. No distortion of lower symmetry was looked for, except any that an order of spins or orbitals brings, so the crystal may be unstable against one.", "Its volume ends 7% smaller than in the measured structure from which it began. The calculation leaves out thermal and zero-point expansion.", "The strongest bonds, judged by their lengths, form separate C₁₂H₆F₄ groups, and the shortest contact between those is H–F at 2.48 Å. Between atoms other than H it is F–F at 2.87 Å.", "No moments survive from a start with parallel spins.", "The band gap is indirect, from the zone-boundary point k = (0.5, −0.5, 0.5) to the zone-boundary point k = (0.5, −0.5, 0). The least direct gap lies at the zone-boundary point k = (0.5, −0.5, 0). Here k is in the reciprocal axes of the conventional cell."]}, "run_times": {"relaxation_and_ground_state": ["The learned potential PET-MAD, first guess at the structure, which DFT may not use (22 atoms): 25 s on 4 vCPUs (AMD EPYC).", "r²SCAN+rVV10 single point, 2 runs (22 atoms, 45 k-points, spin-polarised): 7 to 8 s each on 16 vCPUs (AMD EPYC).", "r²SCAN+rVV10 relaxation, 5 runs (22 atoms): from 6 s (48 k-points, 2 steps) to 18 s (45 k-points, 14 steps) on 16 vCPUs (AMD EPYC), summing to 57 s.", "r²SCAN+rVV10 single point with band energies, 2 runs (22 atoms, 48 k-points): 7 s (bands at 44 k-points) and 11 s (bands at 155 k-points) on 16 vCPUs (AMD EPYC).", "Together these used 26 vCPU-minutes."]}}